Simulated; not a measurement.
{"formula": "SrLaMgIn", "space_group": "P4mm", "property": "optical response and colour of a metal", "method": {"name": "r²SCAN", "program": "dft", "known_error": "In our tests on 21 metals, its reflectance near 633 nm missed the measured one by 4 percentage points in the median, but by 19 to 28 in copper, TiN and AuAl₂, and in an earlier test by 38 in VN."}, "notes": ["The spectrum is that of independent particles, without local fields or spin–orbit coupling. The free electrons' damping isn't calculated, but taken as 0.1 eV. The transitions between bands are smeared by 0.1 eV, and their lifetimes, which would smooth peaks and dips, are left out.", "A reflectance is a flat surface's at normal incidence, and the colour is that of its mirror reflection in daylight. They and ε are means over polarisations. The film is free-standing and has that mean ε, and the sunlight is AM1.5G. The sphere is far smaller than the wavelength, and a value for a range is a mean over photon energy.", "r²SCAN misplaces the f levels of La, so the transitions from or to them are unreliable.", "The lowest plasmon is taken as the first energy at which ε₁ rises through zero with an ε₂ under 2, or under 5 if that zero is sharp. The strongest peak of energy loss can lie far higher. Over 8 eV ε₁ often grazes zero, so the plasmon can be many eV wide, and another zero could have counted. Its energy hasn't been tested against measurement."], "structure": {"cell": {"a": 4.044, "c": 8.119}, "sites": [["Sr", "1a", 0, 0, 0], ["La", "1a", 0, 0, 0.484], ["Mg", "1b", 0.5, 0.5, 0.7272], ["In", "1b", 0.5, 0.5, 0.2577]], "relaxed_in": "r²SCAN", "starting_structure": "a calculated one from the Alexandria database"}, "values": {"unscreened_plasma_energy_of_free_electrons_eV": 2.74, "least_unscreened_plasma_energy_over_polarisations_eV": 2.42, "polarisation_of_plasmon_and_onset": "across c", "lowest_plasmon_eV": 9.94, "interband_onset_eV": null, "reflectance_percent": {"450 nm": 55, "550 nm": 59, "633 nm": 59, "650 nm": 60}, "permittivity_at_633_nm": {"ε1": -5.8, "ε2": 17}, "interband_ε2": {"0.5 eV": 62, "0.75 eV": 48, "1 eV": 33, "1.25 eV": 27, "1.5 eV": 23, "2 eV": 16, "3 eV": 8.1, "5 eV": 3.4}, "plasmonic_quality_−ε1/ε2_at_633_nm": 0.34, "colour_CIELAB": {"L*": 81, "a*": -1, "b*": 4, "C*": 4}, "sunlight_absorbed_by_an_opaque_piece_percent": 40, "daylight_through_a_10_nm_film_percent": 29, "width_of_hyperbolic_range_eV": 0.0, "absorption_of_a_small_sphere_in_water_um2_per_um3": {"400 to 700 nm": 23, "700 to 1350 nm": 5.7}, "mean_interband_ε2_from_800_to_2500_nm": 37}, "ground_state": {"method": "r²SCAN", "program": "dft", "energy_above_hull_meV_per_atom": 75, "magnetic_order": "none"}, "notes_on_the_results": {"notes": ["The free electrons' plasma energy is 2.74 eV (2.9 across c and 2.4 along c). The plasmon is given for light polarised across c, where the crystal conducts best. That polarisation's ε₁ first rises through zero at 0.36 eV, but with an ε₂ of 72 that is too damped to count as a plasmon. The lowest zero that is sharp, or has little loss, is the plasmon at 9.94 eV.", "Up to 8 eV, the mean ε₂ of the transitions between bands has a local peak of 63 at 0.5 eV. For light polarised across c, the ε₂ of the transitions between bands is already over 1 at 0.3 eV, the lowest energy that is looked at, so no onset is given. A clear window, in which it stays under 1 just above the plasmon, is looked for only where the plasmon lies under 5 eV.", "At 633 nm, depending on the polarisation, it reflects 61% across c and 55% along c, a contrast of 6 points.", "The absorption of a small sphere of it in water has no strong, clear peak between 0.5 and 5 eV, but rises to 123 μm² per μm³ by 5 eV. The sphere's plasmon needs ε₁ near −3.5 and a small ε₂.", "From 0.58 eV to 0.78 eV, ε₁ is negative for one polarisation and positive for another, and that is the widest of several such stretches. But to count as hyperbolic it has to be larger in size than ε₂ in both, and no such range is 0.05 eV wide. Within that stretch it comes nearest at 0.64 eV, where ε is −1.6 + 58i across c and 2.7 + 54i along c."]}, "run_times": {"this_property": ["r²SCAN single point with independent-particle optics (4 atoms, 432 k-points, 77 bands, k·p interpolation between the k-points): 69 s on 4 vCPUs (Intel Xeon)."]}}